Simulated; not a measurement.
{"formula": "La12Co6Ge", "space_group": "Im-3", "property": "magnetic moments under pressure", "method": {"name": "r²SCAN, from cells of slightly less and more volume with the shape and atoms relaxed, at 0 K", "program": "dft", "known_error": "In our tests of r²SCAN on three strongly magnetic metals, the net moment's fall with pressure was within 12% of the measured one in two of them, but three times too small in YFe₂, and in 29 crystals whose d ln m/d ln V was 1 or more, another meta-GGA found no magnetic order in half, and typically differed by a factor of two in the rest."}, "notes": ["The remaining notes are on the crystal's structure and ground state.", "r²SCAN puts the magnetic metals Cr, Fe and Co too low in energy beside many of their compounds, so one that has been made can seem unstable, most of all where that element is among its competing phases.", "r²SCAN can give a metal moments that are too large, or that the real one lacks, and can choose the wrong order."], "caution": "Some of these results are doubtful; see the notes after them.", "structure": {"cell": {"a": 10.121}, "sites": [["La", "24g", 0, 0.1901, 0.3073], ["Co", "12e", 0.1122, 0, 0.5], ["Ge", "2a", 0, 0, 0]], "relaxed_in": "r²SCAN", "starting_structure": "a calculated one from the Alexandria database"}, "values": {"log_moment_slope_with_log_volume": 3.26, "hydrostatic_bulk_modulus_GPa": 38.2}, "ground_state": {"method": "r²SCAN", "program": "dft", "energy_above_hull_meV_per_atom": 93, "magnetic_order": "ferrimagnetic", "kind_of_order_is_decided_in_this_method": false}, "notes_on_the_results": {"notes": ["With 2% less and more volume (steps of 0.02 in ln V), and the shape and atoms relaxed, in the same magnetic order, the pressure changes by +0.79 and −0.74 GPa, which is a bulk modulus of 38.2 GPa.", "The integral of the spin density's size, which is 0.45 μB per atom, changes by −6.49% when squeezed and by +6.56% when stretched, so d ln m/d ln V is 3.26. The net moment changes by −0.016 and +0.009 μB per formula unit.", "Its elastic constants didn't settle whether the structure is mechanically stable, and these results are for it with its symmetry kept.", "The remaining notes are on the crystal's structure and ground state.", "The magnetic order is undecided, since the lowest states are too close to rank with confidence.", "A non-collinear magnetic order, of which none was calculated, is likely to be lower."]}, "run_times": {"this_property": ["r²SCAN relaxation in a fixed cell, 6 runs (19 atoms, 6×6×6 k-mesh, spin-polarised): from 2.3 min (3 steps) to 7.6 min (4 steps) on 16 vCPUs (Intel Xeon), summing to 27 min."]}}